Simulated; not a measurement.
{"property": "migration barrier of a dopant or an impurity", "host": "LaAlO3", "host_structure": "rhombohedral", "guest": "In", "defect": "interstitial In", "charge": 3, "unpaired_electrons": 0, "choice_of_charge": "A rough first look in r²SCAN tried the charges +3 and +1. This one was taken as the lowest of those over part of the gap. It needn't be the stable one at a given Fermi level.", "definition": "The highest point of the lowest path that was found on which the guest can travel without end in at least one direction, counted from the defect's lowest form (a form is a relaxed local minimum), at a fixed charge and spin. As for diffusion in equilibrium, the path needn't pass through that form, though a guest that starts there has to get out of it first. The guest may take a host atom's site while that atom stays beside it (within 3.3 Å for the lowest form, unless the path has a lower one, and about 4.7 Å on the way, or 0.3 Å more in the larger cell). It leaves out the energy to form the defect, and any trapping at others.", "method": "Plane-wave PAW DFT in our DFT code, on the host's r²SCAN lattice, with the supercell fixed and all atoms free. Forms were relaxed from many starts and joined by climbing-image elastic bands, in r²SCAN at 420 eV, in 80 sites with one mean-value k-point. The search then went on from its low forms and hops in 270 sites with the Γ point. In all it took 65 relaxations and 55 bands in r²SCAN. r²SCAN's barrier is from single points on the deciding structures, at 520 eV with one mean-value k-point. HSE06's adds to each of those the change from r²SCAN to HSE06 in the 80-site cell, where both relaxed the forms and the bands. HSE06 had no search of its own. The barrier has no spin polarisation. Single points at 420 eV, with the searches' k-points, then tested the lowest form and the highest saddle against r²SCAN's triplet and, if that lay under 2.5 eV above, against a start with opposite spins. Warnings about magnetism can come from those. A charged cell has a uniform background, and no correction, which would nearly cancel in a barrier. There is no zero-point, thermal, spin–orbit or added dispersion term.", "known_errors": "Against measured barriers of interstitials, r²SCAN missed 13 in covalent semiconductors, mostly silicon, by 0.11 eV on average (at worst 0.75 too low); 5 of H, Li and He in TiO₂, SnO₂ and In₂O₃ by 0.42 eV on average (at worst 1.15 too low); and 10 loosely measured ones, most in nitrides, by 0.43 eV on average (at worst 1.15 too low). HSE06 did about as well. None was of a halogen or in HfO₂, ZrO₂ or Al₂O₃, and a measured barrier can include trapping or be along a harder direction. The search can miss a lower form or path. A second one, with other random starts and twice the effort, moved 3 of 97 barriers by over 0.1 eV. VASP, on the same structures, came within 0.02 eV of 18 r²SCAN barriers of closed-shell defects in hosts with a gap, on average, and 0.11 at worst.", "doubts": ["Some of these results are doubtful; see the notes after them."], "migration_barrier_eV": {"r2SCAN": 1.32, "HSE06": 1.29}, "r2SCAN_barrier_is_for_travel": "in all three dimensions, to within about 0.05 eV", "directions": {"about": "These are r²SCAN's as relaxed, and those by extent count from form A. Directions and planes are in the conventional cell, and stand for their equivalents, which together may span more dimensions than one path does. All but the lowest had a lighter search, and so are upper bounds.", "r2SCAN_barriers_by_extent_of_travel_eV": {"along [1 2 -1]": 1.29, "in all three dimensions": 1.29}, "if_it_never_rests_on_a_host_site": {"r2SCAN_barrier_eV": 0.73, "from_a_form_whose_r2SCAN_energy_is_eV": 0.57, "which_is": "In between the sites. Nearest to the guest are 4 O at 2.00 to 2.09 Å and 1 O at 2.31 Å."}}, "path": {"about": "Structures and energies here are r²SCAN's as relaxed, before the final single points, and energies count from form A. A letter stands for all of a form's copies by symmetry, and a hop may be taken either way. Up to five of the lowest forms are listed, with those on the path. Other atoms than those named may lie well off their sites.", "forms": {"A": {"r2SCAN_energy_eV": 0.0, "is": "In on a site of Al, with a displaced Al atom 2.9 Å from it. Nearest to the guest are 6 O at 2.03 to 2.11 Å."}, "B": {"r2SCAN_energy_eV": 0.22, "is": "In on a site of Al, with a displaced Al atom 2.5 Å from it. Nearest to the guest are 6 O at 1.99 to 2.30 Å."}, "C": {"r2SCAN_energy_eV": 0.57, "is": "In between the sites. Nearest to the guest are 4 O at 2.00 to 2.09 Å and 1 O at 2.31 Å."}, "D": {"r2SCAN_energy_eV": 0.6, "is": "In between the sites. Nearest to the guest are 4 O at 2.00 to 2.01 Å."}, "E": {"r2SCAN_energy_eV": 0.65, "is": "In between the sites. Nearest to the guest are 4 O at 1.99 to 2.09 Å and 1 O at 2.31 Å."}}, "hops": [{"hop": 1, "between": ["D", "C"], "largest_moves": "In by 0.4 Å and O by 0.4 Å", "r2SCAN_energies_along_it_eV": [0.6, 0.6, 0.6, 0.6, 0.57]}, {"hop": 2, "between": ["C", "C"], "largest_moves": "In by 1.9 Å and La by 1.1 Å", "r2SCAN_energies_along_it_eV": [0.57, 0.66, 1.04, 1.29, 1.01, 0.64, 0.57], "is_the_highest": true}], "a_sequence_of_hops_that_repeats": [1, 1, 2], "at_the_highest_saddle": "Nearest to the guest are 5 O at 1.91 to 2.14 Å.", "r2SCAN_top_of_the_lowest_path_found_that_passes_through_A_as_relaxed_eV": 2.46}, "r2SCAN_as_relaxed_by_sites_in_the_supercell_eV": {"270": 1.29, "80, for the larger cell's form and saddle": 1.46}, "structures": {"about": "The cells are the host's r²SCAN ones. The atoms are those within 4.5 Å of the guest, in Å from it, as r²SCAN relaxed them. The saddle needn't lie beside the lowest form.", "space_group": "R-3c (167)", "conventional_cell_ang": [[5.368, 0.0, 0.0], [-2.684, 4.649, 0.0], [0.0, 0.0, 13.11]], "supercell_ang": [[-8.052, -4.649, 13.11], [-8.052, 4.649, -13.11], [0.0, -9.297, -13.11]], "lowest_form": ["In 0.00 0.00 0.00", "O 1.57 0.81 -1.00", "O 0.06 -1.77 -0.98", "O -1.37 0.80 -1.35", "O 1.33 -0.77 1.42", "O -0.36 1.66 1.25", "O -1.62 -0.51 1.25", "Al -1.49 0.85 2.37", "La 2.73 -1.58 -1.10", "La 0.01 0.00 -3.35", "La 0.00 3.18 -1.15", "La -2.76 -1.59 -1.15", "La 0.02 -3.21 1.11", "La 2.79 1.58 1.11", "La 0.48 -0.27 3.59", "La -3.13 1.81 0.69", "Al -0.01 -3.14 -2.20", "Al 2.72 1.58 -2.20", "Al 0.03 3.18 2.22", "Al -2.74 -1.62 2.22", "Al 2.79 -1.61 2.19", "Al -2.72 1.57 -2.32", "O 1.23 2.38 -3.12", "O -1.45 -2.26 -3.12", "O -1.20 -2.37 3.14", "O 1.45 2.23 3.14", "O 3.95 -0.70 1.03", "O 2.60 -3.05 1.01", "O -2.72 -2.99 0.98", "O 1.22 3.87 0.99", "O 1.24 -2.25 -3.33", "O 2.59 0.06 -3.35", "O -4.03 0.71 -1.12", "O -2.65 3.13 -1.11", "O -1.26 2.21 3.45", "O -2.55 -0.02 3.45", "O 2.81 3.08 -1.03", "O -1.27 -4.00 -1.05", "O 1.44 -3.97 -1.25", "O 4.16 0.74 -1.25", "O -1.48 3.97 1.27", "O -2.81 0.07 -3.42", "O -4.18 -0.71 1.27", "O -1.47 2.42 -3.41", "O 1.51 -2.43 3.45", "O 2.85 -0.10 3.46"], "highest_saddle": ["In 0.00 0.00 0.00", "O -0.75 -1.75 0.12", "O -1.74 1.15 0.08", "O 1.90 -0.91 -0.07", "O -0.49 0.33 -2.03", "O 0.54 -0.21 2.06", "La 1.25 2.15 0.03", "Al 0.81 -2.10 1.24", "Al -2.23 -0.26 -1.26", "La 0.81 -1.94 -2.31", "La -2.06 -0.27 2.35", "O 2.20 0.82 -2.11", "O -0.39 2.32 2.14", "O -3.44 -0.88 -0.09", "O -2.16 -1.72 -2.29", "Al 0.81 1.34 -3.24", "Al 3.43 -0.18 -1.09", "Al -1.86 2.89 1.13", "Al 0.76 1.36 3.27", "O 1.07 -3.53 0.17", "O -0.35 -2.79 2.43", "O 0.68 2.99 -2.18", "O 2.26 2.10 2.22", "O -0.56 3.80 -0.03", "O 3.58 1.42 0.07", "O 2.28 -2.34 2.24", "O -3.20 0.82 -2.22", "La -2.06 -3.54 0.01", "La 3.49 -0.20 2.22", "La -1.91 2.95 -2.20", "O -3.12 2.01 2.25", "O 3.31 -1.70 -2.23", "O 0.93 -0.25 -4.27", "O -0.68 0.67 4.31"]}, "notes_on_the_results": {"doubts": ["The lowest form distorts the whole of the smaller supercell, so paths through it had only the larger one's lighter search."]}, "warnings_in_any_run_including_those_set_aside": {"cutoff_below_recommended": "The cutoff of 420 eV is below the recommended 500 eV.", "barrier_in_doubt": "The path is highest at an end point, so it has no barrier, to the accuracy of force_tolerance.", "neb_end_point": "The last end point is at least 0.033 eV higher than another geometry on the same side of the energy maximum, so the barrier from this end point is underestimated.", "lost_moment": "An atom or the cell lost its initial magnetic moment."}, "run_times": ["a first look at one charge, with several r²SCAN relaxations side by side, in our DFT code (81 atoms): 181 s on 16 vCPUs (AMD EPYC).", "a stretch of the search, which is many r²SCAN relaxations and elastic bands, in our DFT code, 3 runs (81 to 271 atoms): 3,120 to 6,432 s each on 16 vCPUs (AMD EPYC).", "r²SCAN single point, in our DFT code, 2 runs (81 atoms): 18 to 22 s each on 16 vCPUs (AMD EPYC).", "r²SCAN single point, at the higher cutoff and on the finer mesh, in our DFT code, 4 runs (271 atoms): 80 to 99 s each on 16 vCPUs (AMD EPYC).", "relaxations in r²SCAN and then in HSE06, in our DFT code (81 atoms): 67 s on 16 vCPUs (AMD EPYC).", "elastic bands in r²SCAN and then in HSE06, with their ends' relaxations, in our DFT code, 3 runs (81 atoms): 428 to 477 s each on 16 vCPUs (AMD EPYC).", "HSE06 single point, in our DFT code (81 atoms): 45 s on 16 vCPUs (AMD EPYC).", "r²SCAN single points that test a closed shell against spin-polarised states, in our DFT code, 3 runs (81 to 271 atoms): 53 to 291 s each on 16 vCPUs (AMD EPYC)."]}